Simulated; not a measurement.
{"formula": "GaPO2S2", "space_group": "C2", "property": "Raman spectrum", "method": {"name": "harmonic modes at Γ, from force constants, Born charges and Raman tensors by perturbation theory in r²SCAN, with Placzek's formula for a powder's areas at 532 nm and 300 K, off resonance", "program": "The DFT code, with our own scripts for the modes, their symmetries and their areas", "known_error": "In our tests on 40 insulators, half of 110 measured Raman lines were met within 1.4%, and nine in ten within 7%; the line of largest area was the one that is measured strongest in 8 of 10 crystals (whose spectra we took from memory), and no efficiency was set against a measured one."}, "notes": ["Strongest means of largest area. Widths aren't calculated, and a narrow line may stand taller.", "Only a few kinds of bond are examined in naming a mode's motion, so it may also stretch others.", "Stability away from Γ wasn't calculated.", "The remaining notes are on the crystal's structure and ground state.", "The gap in r²SCAN is typically 20 to 30% too narrow, by our tests."], "structure": {"cell": {"a": 7.231, "b": 8.285, "c": 4.821, "beta": 128.29}, "sites": [["Ga", "2a", 0, 0, 0], ["P", "2b", 0, 0.2369, 0.5], ["O", "4c", 0.1255, 0.1356, 0.8394], ["S", "4c", 0.2332, 0.3713, 0.49]], "relaxed_in": "r²SCAN", "starting_structure": "a calculated one from the Open Quantum Materials Database"}, "values": {"lines_allowed_by_symmetry": 15, "strongest_line_cm-1": 308, "strongest_line_percent_of_area": 44, "strongest_line_efficiency_1e-9_per_cm_per_sr": 390, "total_efficiency_1e-9_per_cm_per_sr": 880, "lines": [{"frequency_cm-1": 72, "symmetry": "B", "area_percent_of_strongest": 53, "kinetic_energy_and_motion": "S 84%"}, {"frequency_cm-1": 162, "symmetry": "A", "area_percent_of_strongest": 10, "kinetic_energy_and_motion": "S 75%, Ga 24%"}, {"frequency_cm-1": 168, "symmetry": "B", "area_percent_of_strongest": 4, "kinetic_energy_and_motion": "O 70%"}, {"frequency_cm-1": 234, "symmetry": "B", "area_percent_of_strongest": 2, "kinetic_energy_and_motion": "Ga 48%, S 23%, P 17%"}, {"frequency_cm-1": 259, "symmetry": "A", "area_percent_of_strongest": 6, "kinetic_energy_and_motion": "O 43%, Ga 30%, S 19%"}, {"frequency_cm-1": 294, "symmetry": "B", "area_percent_of_strongest": 11, "kinetic_energy_and_motion": "Ga 37%, O 32%, S 19%"}, {"frequency_cm-1": 308, "symmetry": "A", "area_percent_of_strongest": 100, "kinetic_energy_and_motion": "S 87%"}, {"frequency_cm-1": 424, "symmetry": "A", "area_percent_of_strongest": 11, "kinetic_energy_and_motion": "O 65%, S 28%; bends PO₂ groups"}, {"frequency_cm-1": 437, "symmetry": "B", "area_percent_of_strongest": 5, "kinetic_energy_and_motion": "S 62%, O 15%"}, {"frequency_cm-1": 448, "symmetry": "A", "area_percent_of_strongest": 15, "kinetic_energy_and_motion": "O 63%, S 30%; turns PO₂ groups"}, {"frequency_cm-1": 531, "symmetry": "B", "area_percent_of_strongest": "<1", "kinetic_energy_and_motion": "O 69%; turns PO₂ groups"}, {"frequency_cm-1": 549, "symmetry": "A", "area_percent_of_strongest": 6, "kinetic_energy_and_motion": "P 46%, S 30%, O 20%"}, {"frequency_cm-1": 570, "symmetry": "B", "area_percent_of_strongest": "<1", "kinetic_energy_and_motion": "P 67%, S 31%"}, {"frequency_cm-1": 964, "symmetry": "A", "area_percent_of_strongest": 2, "kinetic_energy_and_motion": "O 80%, P 20%; stretches P–O symmetrically"}, {"frequency_cm-1": 1033, "symmetry": "B", "area_percent_of_strongest": 2, "kinetic_energy_and_motion": "O 61%, P 39%; stretches P–O antisymmetrically"}], "optical_modes_by_where_symmetry_allows_them": {"Raman and infrared": "7A + 8B"}, "mean_electronic_permittivity": 3.66}, "ground_state": {"method": "r²SCAN", "program": "dft", "energy_above_hull_meV_per_atom": 77, "magnetic_order": "none"}, "notes_on_the_results": {"notes": ["In the vibration at 308 cm⁻¹, with the largest move of an atom taken as 0.1 Å, the first-order changes of length include +0.03 Å for Ga–O (1.89 Å long), +0.03 Å for P–S (2.05 Å long) and +0.07 Å for Ga–S (2.24 Å long).", "Polar modes are given at their transverse frequencies, with only the Raman area that is scattered within about 15 cm⁻¹ of those. Their longitudinal and oblique waves scatter at other frequencies, up to 1091 cm⁻¹, and are left out of the lines, the total and the shares."]}, "run_times": {"this_property": ["r²SCAN DFPT Γ-point phonons, permittivity and Born charges with their ground state (6 atoms, 80 k-points, further k-points of its own for the field's response): 21 s on 16 vCPUs (Intel Xeon).", "r²SCAN DFPT Raman tensors and χ⁽²⁾ with their ground state (6 atoms, 36 k-points, 252-point k-mesh for the density and further k-points of its own for the field's response): 55 s on 16 vCPUs (Intel Xeon).", "Together these used 20 vCPU-minutes."]}}